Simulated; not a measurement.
{"formula": "RbAuI3", "space_group": "C2/m", "property": "effective masses", "method": {"name": "r²SCAN+rVV10 without spin–orbit coupling or phonons, as the bare bands' conductivity masses, averaged over each edge's carriers at 300 K", "program": "The DFT code and BoltzTraP2 26.3.1", "known_error": "We have no test on the edges of a gap that may lie between d levels, whose masses depend strongly on the functional."}, "notes": ["A carrier's mass is the harmonic mean over directions.", "The distance to the next band is the least at one k-point, among the states within 0.1 eV of the edge.", "Spin–orbit coupling on its heavy atoms can change the masses markedly.", "Values are capped at 50 mₑ. A heavier mass is only rough, and the interpolation's noise can make it far too light.", "Coordinates of k are in the reciprocal axes of the conventional cell."], "caution": "The crystal's structure or ground state is in some doubt; see the notes after the results.", "values": {"electron_mass_mₑ": 0.24, "electron_masses_by_direction_mₑ": {"along c": 0.11, "along b": 0.28, "normal to the bc plane": "over 50"}, "electron_density_of_states_mass_mₑ": 1.1, "effective_density_of_conduction_states_at_300_K_per_cm3": 2.9e+19, "conduction_bottom_at": "near k = (0, 0.5, 0)", "distance_to_the_next_conduction_band_eV": 2.41, "hole_mass_mₑ": 0.42, "hole_masses_by_direction_mₑ": {"along b": 0.25, "at 6° from c": 0.36, "at 6° from the normal to the bc plane": 3.0}, "hole_density_of_states_mass_mₑ": 1.0, "effective_density_of_valence_states_at_300_K_per_cm3": 2.7e+19, "valence_top_at": "near k = (0.67, 0, −0.44)", "distance_to_the_next_valence_band_eV": 0.26}, "structure": {"cell": {"a": 13.411, "b": 7.923, "c": 8.559, "beta": 119.11}, "sites": [["Rb", "4i", 0.2265, 0, 0.7223], ["Au", "2a", 0, 0, 0], ["Au", "2d", 0, 0.5, 0.5], ["I", "4i", 0.2221, 0, 0.1485], ["I", "8j", 0.0355, 0.2625, 0.3094]], "relaxed_in": "r²SCAN+rVV10", "starting_structure": "a measured one from the Crystallography Open Database"}, "ground_state": {"method": "r²SCAN+rVV10", "program": "dft", "energy_above_hull_meV_per_atom": 0, "magnetic_order": "none"}, "notes_on_the_results": {"notes": ["Electrons, whose edge lies at a point near k = (0, 0.5, 0): 0.11 mₑ along c, 0.28 along b and 140 normal to the bc plane, with a harmonic mean of 0.24. Their density-of-states mass, with all bands and valleys, is 1.10 mₑ. At the edge's own wavevector, the next band lies 2.72 eV higher. Among the states within 0.1 eV of the edge, that vertical distance falls to about 2.41 eV.", "The remaining notes are on the crystal's structure and ground state.", "In our tests on compounds of Rh, Ir, Pd, Pt or Au with oxygen or a halogen, so narrow a gap in r²SCAN+rVV10 was typically 45 to 65% narrower than HSE06's, which may itself be too wide."]}, "run_times": {"this_property": ["r²SCAN+rVV10 single point with band energies, 6 runs (10 atoms, 60 k-points): from 11 s (bands at 40 k-points) to 34 s (bands at 320 k-points) on 16 vCPUs (AMD EPYC), summing to 2.6 min.", "r²SCAN+rVV10 single point with band energies (10 atoms, 60 k-points, bands at 2 k-points): 20 s on 4 vCPUs (AMD EPYC).", "BoltzTraP2, band interpolation and Boltzmann transport (10 atoms, 4 bands, 791 irreducible k-points): 25 s on 4 vCPUs (AMD EPYC).", "Together these used 45 vCPU-minutes."]}}